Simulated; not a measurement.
{"formula": "KTbP4O12", "space_group": "P2_1", "property": "electronic permittivity and Born charges", "method": {"name": "HSE06 perturbation theory, with the ions held, on the structure from r²SCAN", "program": "our DFT code", "known_error": "In our tests of HSE06 on 19 crystals without moments, the electronic permittivity was typically 2% from the measured one, and at worst 35% too low, but no tested crystal had 4f in the core."}, "notes": ["The indices and the reflectance, at normal incidence, hold well below the gap and above the vibrations, and the polarisability is by Clausius and Mossotti's relation. A single permittivity is a mean over directions, and the single index and the reflectance follow from the mean electronic permittivity. The principal indices are listed lowest first, and the birefringence is their spread.", "Tensors have x along a and y in the plane of a and b, and a Born tensor is that of the atom at its site's listed position, with a row for each direction of the field. An element's sites are numbered in the structure's order.", "The structure's stability wasn't tested in HSE06.", "The remaining notes are on the crystal's structure and ground state.", "Tb is calculated as trivalent, with its 4f electrons held in the core, so their moment and levels are left out. Its PAW file is pslibrary's, regenerated with an added f projector that was set by agreement with VASP.", "Tb's filled 4f level can really lie above the anions' bands, and narrow the gap greatly.", "The gap in r²SCAN is usually too narrow, unless a real 4f level lies inside it."], "values": {"electronic_permittivity": 2.52, "refractive_index": 1.59, "principal_refractive_indices": [1.578, 1.591, 1.596], "birefringence": 0.018, "reflectance_below_the_gap": 0.052, "electronic_polarisability_Å3_per_formula_unit": 19.1, "electronic_permittivity_tensor": [[2.54, 0, -0.01], [0, 2.49, 0], [-0.01, 0, 2.54]], "born_charges_e": [{"site": "K", "mean": 1.22, "tensor": [[1.27, 0.02, 0.02], [0.1, 1.1, -0.03], [-0.03, 0, 1.28]]}, {"site": "Tb", "mean": 4.16, "tensor": [[4.07, -0.13, -0.29], [0.41, 4.3, 0], [0.07, -0.19, 4.1]]}, {"site": "P1", "mean": 3.62, "tensor": [[3.83, -0.41, -0.04], [0.02, 3.34, -0.36], [-0.25, -0.11, 3.69]]}, {"site": "P2", "mean": 3.58, "tensor": [[3.94, 0.01, 0.29], [-0.38, 3.12, -0.22], [0.37, 0.19, 3.67]]}, {"site": "P3", "mean": 3.76, "tensor": [[3.68, 0.15, 0.33], [-0.35, 3.89, -0.09], [-0.22, -0.25, 3.72]]}, {"site": "P4", "mean": 3.63, "tensor": [[3.75, -0.36, -0.38], [0.3, 3.37, 0.27], [-0.23, 0.02, 3.77]]}, {"site": "O1", "mean": -1.59, "tensor": [[-1.72, 0.52, -0.34], [0.6, -1.85, 0.35], [-0.31, 0.19, -1.18]]}, {"site": "O2", "mean": -1.72, "tensor": [[-1.46, -0.34, -0.96], [-0.19, -1.29, -0.56], [-0.76, -0.57, -2.4]]}, {"site": "O3", "mean": -1.72, "tensor": [[-1.92, 0.28, 0.84], [0.32, -1.17, -0.42], [0.94, -0.37, -2.06]]}, {"site": "O4", "mean": -1.58, "tensor": [[-1.26, 0.16, -0.08], [0.16, -1.32, 0.54], [-0.14, 0.63, -2.17]]}, {"site": "O5", "mean": -1.54, "tensor": [[-1.39, -0.39, 0.08], [-0.55, -1.95, 0.2], [0.06, 0.18, -1.27]]}, {"site": "O6", "mean": -1.77, "tensor": [[-2.62, 1.13, 0], [1.02, -1.8, -0.02], [0.07, 0, -0.9]]}, {"site": "O7", "mean": -1.73, "tensor": [[-3.03, 0.61, 0.15], [0.52, -1.14, 0.13], [0.09, 0.09, -1.02]]}, {"site": "O8", "mean": -1.59, "tensor": [[-1.75, 0.61, 0.19], [0.61, -1.77, -0.19], [0.1, -0.19, -1.27]]}, {"site": "O9", "mean": -1.61, "tensor": [[-1.18, -0.18, -0.07], [-0.1, -2.4, -0.55], [-0.02, -0.36, -1.27]]}, {"site": "O10", "mean": -1.62, "tensor": [[-1.38, -0.12, 0.42], [-0.25, -1.34, 0.46], [0.49, 0.6, -2.15]]}, {"site": "O11", "mean": -1.68, "tensor": [[-1.63, -0.19, -0.77], [-0.02, -1.17, -0.11], [-0.73, -0.26, -2.23]]}, {"site": "O12", "mean": -1.82, "tensor": [[-1.21, 0.56, 0.62], [0.31, -1.92, -1.17], [0.5, -1.2, -2.32]]}]}, "structure": {"cell": {"a": 7.245, "b": 8.323, "c": 7.88, "beta": 91.68}, "sites": [["K", "2a", 0.2326, -0.0015, 0.2802], ["Tb", "2a", 0.2631, 0.3131, 0.757], ["P", "2a", 0.0637, 0.9377, 0.9044], ["P", "2a", 0.1158, 0.5656, 0.4006], ["P", "2a", 0.4009, 0.7304, 0.9022], ["P", "2a", 0.4978, 0.4637, 0.3803], ["O", "2a", 0.0264, 0.7205, 0.3529], ["O", "2a", 0.0363, 0.4254, 0.279], ["O", "2a", 0.074, 0.4097, 0.962], ["O", "2a", 0.1106, 0.509, 0.5791], ["O", "2a", 0.1805, 0.0835, 0.9274], ["O", "2a", 0.1886, 0.7804, 0.8895], ["O", "2a", 0.3243, 0.577, 0.3423], ["O", "2a", 0.3334, 0.0659, 0.615], ["O", "2a", 0.4136, 0.5678, 0.8261], ["O", "2a", 0.4655, 0.363, 0.533], ["O", "2a", 0.4739, 0.7594, 0.0782], ["O", "2a", 0.4903, 0.3551, 0.214]], "relaxed_in": "r²SCAN", "starting_structure": "a calculated one from the Materials Project"}, "ground_state": {"method": "r²SCAN", "program": "our DFT code", "energy_above_hull_meV_per_atom": 0, "magnetic_order_without_4f_moments": "none"}, "run_times": {"this_property": ["Our DFT code, HSE06 single point (36 atoms, 8 k-points): 76 s on 16 vCPUs (AMD EPYC).", "Our DFT code, HSE06 DFPT permittivity and Born charges with their ground state (36 atoms, 8 k-points): 6.9 min on 16 vCPUs (AMD EPYC).", "Together these used 2.2 vCPU-hours."]}}